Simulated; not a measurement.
{"formula": "TeO2", "space_group": "P4_12_12", "property": "Seebeck coefficient against doping and temperature", "of": {"carriers": "holes"}, "method": {"name": "Boltzmann equation at a constant relaxation time, on r²SCAN's bands with spin–orbit coupling", "program": "The DFT code and BoltzTraP2 26.3.1", "known_error": "In our only tests with gaps over 1 eV in r²SCAN, on three oxides and TiCoSb, whose gaps reach 2.2 eV, it fell short of all 14 measured coefficients, typically by a third."}, "notes": ["BoltzTraP2 interpolated the bands from 173 k-points that symmetry leaves distinct, and misses further points near the edges by about 1 meV.", "Each mass is that of one parabolic band with as many holes and the same conductivity or Seebeck coefficient.", "The values without an axis are for grains of all orientations side by side.", "While one sign of carrier conducts, the coefficient depends on how the relaxation time changes with energy, and not on its length. The second set of values has scattering in proportion to the density of states, which in doped crystals missed measurements by more, nearly always falling short, and sometimes had the wrong sign.", "Doping only moves the Fermi level in the static crystal's bands, which is crude at 10²¹ per cm³. Phonon drag and polarons are left out, and whether the crystal can be so doped or so heated isn't calculated.", "The remaining notes are on the crystal's structure and ground state.", "The gap in r²SCAN is typically 20 to 30% too narrow, by our tests."], "caution": "Some of these results are doubtful; see the notes after them.", "structure": {"cell": {"a": 4.845, "c": 7.7}, "sites": [["Te", "4a", 0.0299, 0.0299, 0], ["O", "8b", 0.1392, 0.2618, 0.1841]], "relaxed_in": "r²SCAN", "starting_structure": "a measured one from the Crystallography Open Database"}, "values": {"net_doping_per_cm3": [1e+18, 1e+19, 1e+20, 1e+21], "seebeck_coefficient_microvolt_per_K": {"300 K": [728, 529, 332, 145], "600 K": [798, 600, 402, 206], "900 K": [832, 634, 436, 238]}, "seebeck_coefficient_with_scattering_by_density_of_states_microvolt_per_K": {"300 K": [685, 487, 293, 121], "600 K": [772, 574, 376, 186], "900 K": [814, 616, 418, 223]}, "seebeck_coefficient_by_axis_microvolt_per_K": {"a": {"300 K": [719, 520, 323, 134], "600 K": [786, 588, 390, 195], "900 K": [823, 625, 426, 229]}, "c": {"300 K": [744, 546, 349, 161], "600 K": [816, 617, 419, 222], "900 K": [845, 646, 448, 249]}}, "conductivity_over_relaxation_time_1e18_per_ohm_m_s": {"300 K": [0.012, 0.12, 1.2, 11], "600 K": [0.01, 0.1, 1.0, 10], "900 K": [0.0094, 0.094, 0.94, 9.1]}, "conductivity_over_relaxation_time_by_axis_1e18_per_ohm_m_s": {"a": {"300 K": [0.011, 0.11, 1.1, 10], "600 K": [0.0093, 0.093, 0.92, 8.7], "900 K": [0.008, 0.08, 0.79, 7.6]}, "c": {"300 K": [0.012, 0.12, 1.2, 13], "600 K": [0.013, 0.13, 1.3, 13], "900 K": [0.012, 0.12, 1.2, 12]}}, "fermi_level_below_the_valence_band_top_eV": {"300 K": [-0.16, -0.1, -0.04, 0.04], "600 K": [-0.37, -0.25, -0.13, 0.01], "900 K": [-0.59, -0.41, -0.23, -0.04]}, "conductivity_mass_in_electron_masses": {"300 K": [2.4, 2.4, 2.4, 2.5], "600 K": [2.7, 2.7, 2.7, 2.8], "900 K": [3.0, 3.0, 3.0, 3.1]}, "seebeck_mass_in_electron_masses": {"300 K": [6.1, 6.1, 6.1, 5.8], "600 K": [5.3, 5.3, 5.3, 5.1], "900 K": [4.6, 4.6, 4.6, 4.4]}, "highest_power_factor_over_relaxation_time_1e10_W_per_m_K2_s": {"300 K": 24, "600 K": 43, "900 K": 52}, "doping_at_that_power_factor_per_cm3": {"300 K": 8e+20, "600 K": 1e+21, "900 K": 1e+21}, "seebeck_coefficient_at_that_power_factor_microvolt_per_K": {"300 K": 162, "600 K": 206, "900 K": 238}, "gap_of_these_bands_eV": 3.34}, "ground_state": {"method": "r²SCAN", "program": "dft", "energy_above_hull_meV_per_atom": 0, "magnetic_order": "none"}, "notes_on_the_results": {"notes": ["The bands have a gap of 3.34 eV, against a gap of 3.43 eV without spin–orbit coupling.", "Within 0.3 eV of their top, the valence bands have maxima at a point near k = (0.33, 0, 0.02) (4 valleys), at a point near k = (0.5, 0.17, 0.02) (4 valleys, 0.13 eV lower) and at a point near k = (0.21, 0.21, 0.5) (4 valleys, 0.28 eV lower). Here k is in the reciprocal axes of the conventional cell. Valleys with a barrier of under 15 meV between them count as one.", "The highest power factor is sought among the dopings of 10¹⁷ to 10²¹ per cm³ that give the coefficient the carriers' own sign, and leave the Fermi level within 0.5 eV of the gap. At 600 and 900 K it is still rising at one of those limits."]}, "run_times": {"this_property": ["r²SCAN+SOC single point with band energies, 3 runs (12 atoms, 75 k-points): from 15 s (bands at 32 k-points) to 58 s (bands at 137 k-points) on 16 vCPUs, summing to 1.8 min.", "BoltzTraP2, band interpolation and Boltzmann transport (12 atoms, 20 bands, 173 irreducible k-points): 6 s on 4 vCPUs (AMD EPYC).", "BoltzTraP2, band interpolation and search for valleys (12 atoms, 20 bands, 173 irreducible k-points): 3 s on 4 vCPUs (AMD EPYC).", "Together these used 30 vCPU-minutes."]}}